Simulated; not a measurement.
{"formula": "Cs4ZrO4", "space_group": "P2_1/c", "property": "Bader charges", "method": {"name": "r²SCAN+rVV10, with Bader's analysis of the density", "program": "our DFT code", "known_error": "In our tests on over 100 crystals, our DFT code's and VASP's mean charges of an element differed by 0.01 e in the median, and by about 0.3 e at most, in perchlorates, where our DFT code's match a calculation with all the electrons."}, "notes": ["A Bader charge is not an oxidation state: in a salt it's usually smaller, and in an alloy it also counts how the atoms share the space.", "Our own script averages the atoms' charges, and gives any maximum of the density on a bond between two like atoms of a non-metal or metalloid to those atoms.", "The remaining notes are on the crystal's structure and ground state.", "The gap in r²SCAN+rVV10 is typically 20 to 30% too narrow, by our tests."], "values": {"mean_charges_e": {"Cs": 0.8, "Zr": 2.39, "O": -1.4}, "mean_basin_volumes_Å3": {"Cs": 35.0, "Zr": 13.3, "O": 19.3}}, "structure": {"cell": {"a": 7.136, "b": 19.709, "c": 7.097, "beta": 112.64}, "sites": [["Cs", "4e", 0.1524, 0.0836, 0.2222], ["Cs", "4e", 0.2, 0.2173, 0.674], ["Cs", "4e", 0.2821, 0.0162, 0.7525], ["Cs", "4e", 0.3238, 0.6877, 0.3296], ["Zr", "4e", 0.2459, 0.6226, 0.8056], ["O", "4e", 0.0776, 0.6913, 0.6115], ["O", "4e", 0.0904, 0.595, 0.9724], ["O", "4e", 0.2872, 0.5481, 0.6387], ["O", "4e", 0.5018, 0.6661, 0.9875]], "relaxed_in": "r²SCAN+rVV10", "starting_structure": "a measured one from the Crystallography Open Database"}, "ground_state": {"method": "r²SCAN+rVV10", "program": "our DFT code", "energy_above_hull_meV_per_atom": 0, "magnetic_order": "none"}, "run_times": {"this_property": ["Our DFT code, r²SCAN+rVV10 single point with Bader charges (36 atoms, 60 k-points): 38 s on 16 vCPUs (AMD EPYC)."]}}